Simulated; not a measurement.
{"formula": "CaAuIn3", "space_group": "P2_1/m", "property": "relaxed structure and formation energy", "method": {"name": "r²SCAN", "program": "dft", "known_error": "On alloys and other crystals with few anions or none in our tests, it missed measured formation enthalpies by 0.05 eV per atom and volumes by 1.5% on average. Its competing phases and elements may have used any of our builds. Put on one zero, their energies agreed within 0.13 meV per atom in nine of ten, but about one magnetic run in fifty ended in another state."}, "notes": ["The values with spin–orbit coupling rest on a further run, with no atom moved. All the others leave it out.", "The hull is built from a list of measured and predicted phases of these elements, in the same method. Most of those were relaxed by a learned potential and then loosely by DFT, which in a few left the potential's cell as it was.", "In our tests the cohesive energies of 22 transition metals missed by 0.4 eV per atom on average, and a compound carries its elements' errors in proportion.", "The states at the Fermi level are averaged over about 0.1 eV.", "A label such as In1 counts that element's sites, in the structure's order.", "The formation energy is relative to fcc Ca, fcc Au and tetragonal In."], "structure": {"cell": {"a": 6.145, "b": 6.345, "c": 7.139, "beta": 114.7}, "sites": [["Ca", "2e", 0.0757, 0.25, 0.355], ["Au", "2e", 0.7013, 0.25, 0.5439], ["In", "2e", 0.1268, 0.25, 0.8734], ["In", "4f", 0.4749, 0.5104, 0.2068]], "relaxed_in": "r²SCAN", "before_relaxation": {"source": "a calculated one from the Alexandria database", "space_group": "P2_1/m", "cell": {"a": 6.053, "b": 6.382, "c": 7.248, "beta": 113.06}, "sites": [["Ca", "2e", 0.0877, 0.25, 0.368], ["Au", "2e", 0.6971, 0.25, 0.5391], ["In", "2e", 0.0938, 0.25, 0.8911], ["In", "4f", 0.4851, 0.5099, 0.2024]]}}, "values": {"formation_energy_eV_per_atom": -0.466, "energy_above_hull_meV_per_atom": 61, "cohesive_energy_eV_per_atom": 3.01, "band_gap_eV": 0.0, "states_at_fermi_level_per_eV_per_atom": 0.33, "unenhanced_sommerfeld_coefficient_mJ_per_K2_per_mol_of_atoms": 0.78, "density_g_per_cm3": 7.64, "volume_Å3_per_atom": 25.28, "magnetic_order": "none", "formation_energy_with_spin_orbit_eV_per_atom": -0.476, "band_gap_with_spin_orbit_eV": 0.0, "states_at_fermi_level_with_spin_orbit_per_eV_per_atom": 0.33, "dimensions_of_bonding": 3, "is_polar": false, "nearest_neighbours_Å": {"Au–In": 2.69, "Ca–Au": 3.12}, "neighbours": {"Ca": "4 Au (1 at 3.12, 2 at 3.41 and 1 at 3.50 Å) and 10 In at 3.47 to 3.77 Å", "Au": "5 In (1 at 2.69, 2 at 2.77 and 2 at 2.87 Å) and 4 Ca (1 at 3.12, 2 at 3.41 and 1 at 3.50 Å)", "In1": "1 Au at 2.69 Å, 4 In (2 at 2.95 and 2 at 3.13 Å) and 4 Ca (2 at 3.55 and 2 at 3.58 Å)", "In2": "2 Au at 2.77 and 2.87 Å, 5 In at 2.95 to 3.30 Å and 3 Ca (1 at 3.47, 1 at 3.54 and 1 at 3.77 Å)"}, "shortest_distances_of_other_pairs_Å": {"Au–Au": 3.91}, "lowest_mixture_of_other_formulas": [{"formula": "CaAuIn2", "space_group": "Cmcm", "share_of_atoms": 0.4, "formation_energy_eV_per_atom": -0.638, "structure_is_from": "the Materials Project"}, {"formula": "AuIn2", "space_group": "Fm-3m", "share_of_atoms": 0.3, "formation_energy_eV_per_atom": -0.312, "structure_is_from": "the Materials Project"}, {"formula": "CaIn2", "space_group": "P6_3/mmc", "share_of_atoms": 0.3, "formation_energy_eV_per_atom": -0.594, "structure_is_from": "the Materials Project"}], "energy_above_that_mixture_meV_per_atom": 61}, "notes_on_the_results": {"notes": ["DFT reaches this structure both by itself and after a learned potential has taken the relaxation's first steps. No distortion of lower symmetry was looked for, except any that an order of spins or orbitals brings, so the crystal may be unstable against one.", "Another structure of this formula, one built by analogy with a form of SrAuIn₃, in space group I4mm, lies 32 meV per atom below the crystal. That structure has a formation energy of −0.498 eV per atom and 25.2 Å³ per atom, and is listed with 5 atoms in its primitive cell. On its own mesh of k-points, that structure's gap is zero in r²SCAN.", "No moments survive from a start with parallel spins."]}, "run_times": {"relaxation_and_ground_state": ["The learned potential PET-MAD, first guess at the structure, which DFT may not use (10 atoms): 12 s on 4 vCPUs (Intel Xeon).", "r²SCAN single point, 3 runs (10 atoms): from 10 s (120 k-points, light settings) to 18 s (36 k-points, spin-polarised) on 4 vCPUs (Intel Xeon), summing to 44 s.", "r²SCAN single point, 2 runs (10 atoms): 5 s (120 k-points, spin-polarised, light settings) and 9 s (350 k-points) on 16 vCPUs (AMD EPYC).", "r²SCAN relaxation, 3 runs (10 atoms): from 9 s (60 k-points, 5 steps) to 22 s (144 k-points, 6 steps) on 16 vCPUs, summing to 42 s.", "r²SCAN single point with band energies (10 atoms, 162 k-points, bands at 266 k-points): 9 s on 16 vCPUs (AMD EPYC).", "r²SCAN single point with density of states (10 atoms, 80 k-points, 640-point k-mesh for the density of states): 10 s on 16 vCPUs (Intel Xeon).", "r²SCAN+SOC single point with density of states (10 atoms, 80 k-points, 640-point k-mesh for the density of states): 32 s on 16 vCPUs (AMD EPYC).", "Together these used 32 vCPU-minutes."]}}